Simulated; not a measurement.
{"formula": "RbLa2Ti2TaO10", "space_group": "P4mm", "property": "effective masses", "method": {"name": "r²SCAN without spin–orbit coupling or phonons, as the bare bands' conductivity masses, averaged over each edge's carriers at 300 K", "program": "The DFT code and BoltzTraP2 26.3.1", "known_error": "We have no test on bands as narrow as its holes', whose masses depend strongly on the functional, and whose real carriers often hop as small polarons, while in our tests the electrons' masses of 12 semiconductors were 8% off HSE06's."}, "notes": ["A carrier's mass is the harmonic mean over directions.", "The distance to the next band is the least at one k-point, among the states within 0.1 eV of the edge.", "Values are capped at 50 mₑ. A heavier mass is only rough, and the interpolation's noise can make it far too light.", "The remaining notes are on the crystal's structure and ground state.", "The gap in r²SCAN is typically 20 to 30% too narrow, by our tests."], "caution": "Some of these results are doubtful; see the notes after them.", "structure": {"cell": {"a": 3.849, "c": 15.349}, "sites": [["Rb", "1a", 0, 0, 0], ["La", "1a", 0, 0, 0.3339], ["La", "1a", 0, 0, 0.6207], ["Ti", "1b", 0.5, 0.5, 0.1988], ["Ti", "1b", 0.5, 0.5, 0.4884], ["Ta", "1b", 0.5, 0.5, 0.7742], ["O", "1b", 0.5, 0.5, 0.0896], ["O", "1b", 0.5, 0.5, 0.3679], ["O", "1b", 0.5, 0.5, 0.6212], ["O", "1b", 0.5, 0.5, 0.8896], ["O", "2c", 0.5, 0, 0.2361], ["O", "2c", 0.5, 0, 0.499], ["O", "2c", 0.5, 0, 0.743]], "relaxed_in": "r²SCAN", "starting_structure": "a calculated one from the Materials Project"}, "values": {"electron_mass_mₑ": 0.71, "electron_masses_by_direction_mₑ": {"in the ab plane": 0.48, "along c": "over 50"}, "electron_density_of_states_mass_mₑ": 1.2, "effective_density_of_conduction_states_at_300_K_per_cm3": 3.3e+19, "conduction_bottom_at": "Γ", "distance_to_the_next_conduction_band_eV": 0.43, "hole_mass_mₑ": 3.6, "hole_masses_by_direction_mₑ": {"in the ab plane": 2.6, "along c": 15}, "hole_density_of_states_mass_mₑ": 12, "effective_density_of_valence_states_at_300_K_per_cm3": 1e+21, "valence_top_at": "X", "distance_to_the_next_valence_band_eV": 0.0}, "ground_state": {"method": "r²SCAN", "program": "dft", "energy_above_hull_meV_per_atom": 24, "magnetic_order": "none"}, "notes_on_the_results": {"notes": ["Electrons, whose edge lies at Γ: 0.48 mₑ in the ab plane and over 100000 along c, with a harmonic mean of 0.71. Their density-of-states mass, with all bands and valleys, is 1.19 mₑ. At the edge's own wavevector, the next band lies 0.43 eV higher. Among the states within 0.1 eV of the edge, that vertical distance is no smaller.", "HSE06 puts the conduction bottom at Z, so the electrons' masses may differ from these.", "The remaining notes are on the crystal's structure and ground state.", "The crystal's relaxation began in space group Cm with 16 atoms in the primitive cell, and ended within 0.03 Å of the higher symmetry of space group P4mm."]}, "run_times": {"this_property": ["r²SCAN single point with band energies, 5 runs (16 atoms, 36 k-points): from 8 s (bands at 78 k-points) to 51 s (bands at 320 k-points) on 16 vCPUs, summing to 2.8 min.", "r²SCAN single point with band energies (16 atoms, 36 k-points, bands at 1 k-point): 6 s on 4 vCPUs (AMD EPYC).", "BoltzTraP2, band interpolation and Boltzmann transport (16 atoms, 9 bands, 590 irreducible k-points): 7 s on 4 vCPUs (AMD EPYC).", "Together these used 45 vCPU-minutes."]}}